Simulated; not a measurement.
{"formula": "Ti6MnBi2", "space_group": "P-62m", "property": "magnetocrystalline anisotropy and orbital moments", "method": {"name": "r²SCAN with spin–orbit coupling, in the projected form, by second variation, summed by tetrahedra", "program": "dft", "known_error": "On 20 ferromagnetic metals in our tests, given their measured structures and orders, it had the measured easy direction for 16 and the anisotropy constant within a factor of two for 10, but another order can reverse its sign. r²SCAN has no unique form for spins that can tilt. On 60 random magnets with small cells, in the DFT code but with smearing, older PAW data and coarser k-meshes, the spin–orbit part in its multicollinear form, which we trust less, differed from the projected form's by a median of 21%, and had the other sign for 6. In the projected form, second variation came within 10% of self-consistent runs for 56 of the 58 of those that had both."}, "notes": ["The anisotropy is for 0 K, and includes the dipolar energy. We haven't tested the orbital moments against measurements.", "An element's sites are numbered as they come in the structure.", "The remaining notes are on the crystal's structure and ground state.", "A non-collinear magnetic order, of which none was calculated, may be lower.", "r²SCAN can give a metal moments that are too large, or that the real one lacks, and can choose the wrong order."], "caution": "Some of these results are doubtful; see the notes after them.", "structure": {"cell": {"a": 7.391, "c": 3.549}, "sites": [["Ti", "3f", 0.3753, 0, 0], ["Ti", "3g", 0.7661, 0, 0.5], ["Mn", "1a", 0, 0, 0], ["Bi", "2d", "1/3", "2/3", 0.5]], "relaxed_in": "r²SCAN", "starting_structure": "a calculated one from the Open Quantum Materials Database"}, "values": {"anisotropy_constant_MJ_per_m3": 0.0004, "anisotropy_energy_meV_per_magnetic_atom": 0.0005, "hard_axis": "[210]", "direction_is_clear_of_the_k_point_error": false, "orbital_moments_μB": {"spins along c": {"Ti1": -0.002, "Mn": 0.005}, "spins along b": {"Ti1": -0.003, "Mn": 0.003}}}, "ground_state": {"method": "r²SCAN", "program": "dft", "energy_above_hull_meV_per_atom": 77, "magnetic_order": "antiferromagnetic"}, "notes_on_the_results": {"notes": ["In the calculated order, spins are parallel out to 7.10 Å, and opposed in 2/3 of the Mn–Mn pairs at 7.39 Å and in 2/3 at 8.20 Å. The real crystal's pattern can be another.", "Spin–orbit coupling is added to the collinear state by second variation. In r²SCAN the spin moments within atomic spheres are Ti1 ±0.20 and ±0.14; Ti2 ±0.08 and ±0.06; Mn ±2.44 μB.", "The easiest direction comes out as c. Spins along b cost 0.0005 meV per magnetic atom more, and along [210], the hardest, 0.1579. The barrier between the first two is K = 0.0004 MJ/m³, to within about 0.0087 from the k-points and how they are summed. K is too near its error, so which direction is easier isn't settled. The order has less symmetry than the crystal, and this is for the domain whose spins are reversed by the shortest step along [110] and kept by that along b.", "In meV per magnetic atom, the energy along b less that along c is made of −0.0114 from spin–orbit coupling in second variation with smearing, −0.0109 from removing the smearing and +0.0228 from the dipolar fields between the atoms (without a sample's shape). Half the change in each element's spin–orbit energy is Ti +0.0329, Mn +0.0314, Bi −0.0713. That splits what two elements cause together equally between them, and would add up to the first part if second order were exact. The shares leave out what removing the smearing adds, so they are at best a rough guide to which element causes the anisotropy.", "Orbital moments are means over a site's atoms, projected on orthogonalised (Löwdin) atomic orbitals, in second variation, and positive where parallel to the atom's spin.", "The elements' parts nearly cancel, so second variation may be far off a self-consistent result.", "The dipolar part is summed over the spin density of the run without spin–orbit coupling. It leaves out each atom's field on itself, taking an atom to be all the points that lie nearest to it. With touching spheres as the atoms, it would be +0.0211 meV per magnetic atom, in place of +0.0228.", "In its projected form, r²SCAN sees the spin density only along the direction that is being tested, so a tilt of the spins away from that direction has no exchange field.", "The finest k-mesh has 1,320 points. The directions' energies are summed on it by tetrahedra, which have no smearing but converge more slowly with the k-mesh. The density, the spin and orbital moments and the elements' shares have a Gaussian smearing of 0.1 eV. The PAW data and the cutoff, of 528 eV, are the defaults of the DFT code.", "The remaining notes are on the crystal's structure and ground state.", "In its magnetic order, a distortion shifts atoms by up to 0.01 Å, which is averaged out in the structure that is given."]}, "run_times": {"this_property": ["r²SCAN single point (18 atoms, 165 k-points, spin-polarised): 40 s on 8 vCPUs (Intel Xeon).", "NumPy and SciPy, dipolar sum over the spin density: 5 s on 8 vCPUs (Intel Xeon).", "r²SCAN single point with force-theorem magnetic anisotropy, continued from the converged state (18 atoms, 165 k-points, 1,320-point k-mesh for the non-self-consistent bands, spin-polarised): 13 min on 8 vCPUs (Intel Xeon).", "Together these used 1.9 vCPU-hours."]}}